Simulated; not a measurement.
{"formula": "CaGd2O4", "space_group": "Fd-3m", "property": "phonon spectrum", "method": {"name": "harmonic phonons by finite displacements in r²SCAN", "program": "The DFT code for the forces and phonopy 4.13 for the interpolation, with our own scripts for the force constants and sums", "known_error": "In our tests of r²SCAN on magnetic insulators, mostly with a U, the highest optical frequency at Γ, without any longitudinal shift, was typically 1% from the measured one and at worst 35% (17 crystals), and the entropy, which lacks the spins' part, up to 22% too low (4)."}, "notes": ["The force constants are from frozen waves at 4 distinct wavevectors, on a superlattice that is at least 13 Å across.", "Its magnetic state has less symmetry than its space group, as has any distortion that comes with it, which can split modes, and where it makes two kinds of one named point, the softer is listed.", "The LO–TO splitting is from Born charges and ε∞ found by perturbation theory with PBEsol, on the crystal as relaxed in PBEsol, so the longitudinal modes and the highest frequency are less sure than the rest.", "The sums over the modes are given whether or not the crystal survives to each temperature, and leave out anharmonicity, thermal expansion and the spins' part.", "An instability between the calculated wavevectors could be missed, as could a weak one to a uniform strain.", "The Debye temperature is that of a Debye spectrum with the same mean frequency, and can lie far from the usual one, which rests on the sound waves.", "The dispersion's lines are in the reciprocal axes of the conventional cell, and run from Γ up to the wave that doubles the primitive cell. A point with * is interpolated, which is least sure for the lowest branches, and can make a real mode imaginary. At ζ = 0 the longitudinal modes have their shift for that direction. The moments make some equivalent directions unlike. Each line is only one of those, and its indices don't say which.", "The remaining notes are on the crystal's structure and ground state.", "The gap in r²SCAN is typically 20 to 30% too narrow, by our tests.", "r²SCAN can choose the wrong magnetic order, or give one to a crystal that really has none."], "values": {"has_imaginary_modes": false, "highest_frequency_cm-1": 548, "optical_frequencies_at_gamma_cm-1": [63, 63, 63, 137, 138, 145, 145, 145, 206, 206, 206, 240, 240, 240, 249, 249, 249, 256, 282, 282, 282, 330, 330, 330, 339, 339, 369, 369, 373, 373, 373, 384, 384, 384, 462, 501, 501, 502, 542], "frequencies_at_zone_boundary_cm-1": {"L": [56, 56, 59, 93, 94, 112, 112, 125, 152, 152, 172, 182, 204, 204, 212, 222, 222, 240, 254, 254, 270, 309, 309, 324, 324, 332, 333, 338, 357, 357, 379, 388, 392, 392, 393, 393, 477, 490, 490, 493, 524, 548], "X": [62, 62, 89, 89, 111, 111, 130, 130, 145, 145, 185, 185, 198, 198, 213, 213, 233, 233, 256, 256, 315, 315, 322, 322, 327, 327, 332, 332, 341, 341, 385, 385, 387, 387, 398, 398, 490, 490, 494, 494, 521, 521]}, "dispersion_cm-1": {"(ζ, 0, 0)": {"ζ = 0": [0, 0, 0, 63, 63, 63, 137, 138, 145, 145, 145, 206, 206, 206, 240, 240, 241, 249, 249, 256, 282, 282, 282, 330, 330, 330, 335, 339, 339, 369, 369, 373, 373, 384, 384, 384, 462, 501, 501, 502, 534, 542], "ζ = 1/2*": [48, 48, 74, 74, 82, 87, 125, 130, 149, 149, 165, 189, 189, 207, 222, 238, 238, 242, 257, 257, 295, 295, 297, 329, 329, 329, 335, 336, 348, 358, 362, 377, 377, 387, 387, 403, 468, 497, 497, 508, 525, 537], "ζ = 1": [62, 62, 89, 89, 111, 111, 130, 130, 145, 145, 185, 185, 198, 198, 213, 213, 233, 233, 256, 256, 315, 315, 322, 322, 327, 327, 332, 332, 341, 341, 385, 385, 387, 387, 398, 398, 490, 490, 494, 494, 521, 521]}, "(ζ, ζ, 0)": {"ζ = 0": [0, 0, 0, 63, 63, 63, 137, 138, 145, 145, 145, 206, 206, 206, 240, 240, 241, 249, 249, 256, 282, 282, 282, 330, 330, 330, 335, 339, 339, 369, 369, 373, 373, 384, 384, 384, 462, 501, 501, 502, 534, 542], "ζ = 1/2*": [54, 73, 76, 81, 88, 115, 117, 120, 148, 150, 174, 181, 200, 214, 215, 220, 221, 241, 257, 284, 286, 286, 308, 312, 328, 331, 336, 337, 351, 354, 382, 382, 385, 385, 396, 398, 475, 489, 492, 509, 520, 538], "ζ = 1": [62, 62, 89, 89, 111, 111, 130, 130, 145, 145, 185, 185, 198, 198, 213, 213, 233, 233, 256, 256, 315, 315, 322, 322, 327, 327, 332, 332, 341, 341, 385, 385, 387, 387, 398, 398, 490, 490, 494, 494, 521, 521]}, "(ζ, ζ, ζ)": {"ζ = 0": [0, 0, 0, 63, 63, 63, 137, 138, 145, 145, 145, 206, 206, 206, 240, 240, 241, 249, 249, 256, 282, 282, 282, 330, 330, 330, 335, 339, 339, 369, 369, 373, 373, 384, 384, 384, 462, 501, 501, 502, 534, 542], "ζ = 1/4*": [37, 37, 61, 78, 78, 81, 127, 128, 148, 148, 162, 191, 203, 203, 230, 233, 233, 249, 253, 253, 276, 295, 295, 327, 327, 334, 336, 336, 355, 359, 359, 381, 381, 387, 392, 392, 466, 497, 497, 504, 529, 543], "ζ = 1/2": [56, 56, 59, 93, 94, 112, 112, 125, 152, 152, 172, 182, 204, 204, 212, 222, 222, 240, 254, 254, 270, 309, 309, 324, 324, 332, 333, 338, 357, 357, 379, 388, 392, 392, 393, 393, 477, 490, 490, 493, 524, 548]}}, "density_of_states": {"bin_width_cm-1": 40, "percent_of_modes": [0, 7, 9, 8, 6, 12, 6, 7, 16, 13, 1, 2, 9, 3]}, "mean_frequency_cm-1": 281, "mean_frequency_by_element_cm-1": {"Ca": 214, "Gd": 139, "O": 369}, "debye_temperature_of_the_mean_frequency_K": 539, "widest_gap_cm-1": 56, "branch_groups": [{"branches": 8, "range_cm-1": [0, 138], "kinetic_energy_percent": {"Gd": 88}}, {"branches": 28, "range_cm-1": [145, 406], "kinetic_energy_percent": {"O": 63, "Ca": 19, "Gd": 17}}, {"branches": 6, "range_cm-1": [462, 548], "kinetic_energy_percent": {"O": 96}}], "zero_point_energy_meV_per_atom": 52.3, "vibrational_free_energy_meV_per_atom": {"50 K": 52, "100 K": 50, "200 K": 39, "298 K": 19, "600 K": -82, "1000 K": -272}, "vibrational_entropy_J_per_K_mol_atoms": {"50 K": 1.8, "100 K": 6.2, "200 K": 15.6, "298 K": 23.3, "600 K": 39.2, "1000 K": 51.6}, "isochoric_heat_capacity_J_per_K_mol_atoms": {"50 K": 3.7, "100 K": 9.5, "200 K": 17.6, "298 K": 21.0, "600 K": 23.8, "1000 K": 24.5}, "isochoric_specific_heat_at_298_K_J_per_g_K": 0.351, "mean_on_site_force_constant_N_per_m": {"Ca": 121, "Gd": 235, "O": 137}, "rms_displacement_along_one_axis_at_298_K_Å": {"Ca": 0.081, "Gd": 0.073, "O": 0.083}, "rms_displacement_along_one_axis_at_0_K_Å": {"Ca": 0.047, "Gd": 0.032, "O": 0.057}}, "structure": {"origin_choice": 2, "cell": {"a": 9.734}, "sites": [["Ca", "8a", 0.125, 0.125, 0.125], ["Gd", "16d", 0.5, 0.5, 0.5], ["O", "32e", 0.262, 0.262, 0.262]], "relaxed_in": "r²SCAN", "starting_structure": "a calculated one from the Materials Project"}, "ground_state": {"method": "r²SCAN", "program": "dft", "energy_above_hull_meV_per_atom": 78, "magnetic_order": "antiferromagnetic"}, "notes_on_the_results": {"notes": ["The optical frequencies at Γ are without the shift of the longitudinal modes, which takes none above the highest.", "The zone's boundary is listed only where a wave doubles the cell. The softest mode there has 86% of its kinetic energy on Gd and 11% on O, and moves the atoms mostly across the wavevector. Gd moves furthest.", "The forces are those of its calculated antiferromagnetic order at 0 K."]}, "run_times": {"this_property": ["r²SCAN single point (14 atoms, 4×4×4 k-mesh, spin-polarised): 24 s on 4 vCPUs (AMD EPYC).", "r²SCAN single point, 34 runs (spin-polarised): from 16 s (14 atoms, 4×4×4 k-mesh) to 50 s (28 atoms, 32 k-points) on 16 vCPUs (AMD EPYC), summing to 20 min.", "PBEsol single point, 2 runs (14 atoms, spin-polarised): 8 s (4×4×4 k-mesh) and 31 s (192 k-points) on 4 vCPUs.", "PBEsol relaxation (14 atoms, 4×4×4 k-mesh, spin-polarised, 6 steps): 24 s on 4 vCPUs (Intel Xeon 6975P-C).", "PBEsol single point with band energies (14 atoms, 192 k-points, bands at 51 k-points, spin-polarised): 17 s on 16 vCPUs (AMD EPYC).", "PBEsol single point with band energies (14 atoms, 192 k-points, bands at 4 k-points, spin-polarised): 29 s on 4 vCPUs (Intel Xeon Platinum 8375C).", "PBEsol DFPT permittivity and Born charges with their ground state (14 atoms, 75 k-points, spin-polarised): 6.3 min on 4 vCPUs (Intel Xeon 6975P-C).", "phonopy, phonon spectrum and thermal properties from given force constants (14 atoms): 10 s on 4 vCPUs (Intel Xeon).", "phonopy, phonon density of states from given force constants (14 atoms): 5 s on 4 vCPUs (Intel Xeon).", "phonopy, phonon dispersion from given force constants (14 atoms): 1 s on 4 vCPUs (Intel Xeon).", "Together these used 5.9 vCPU-hours."]}}